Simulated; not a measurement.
{"formula": "LaScPd5Si2", "space_group": "P4/mmm", "property": "relaxed structure and formation energy", "method": {"name": "r²SCAN", "program": "dft", "known_error": "On alloys and other crystals with few anions or none in our tests, it missed measured formation enthalpies by 0.05 eV per atom and volumes by 1.5% on average. Its competing phases and elements may have used any of our builds. Put on one zero, their energies agreed within 0.13 meV per atom in nine of ten, but about one magnetic run in fifty ended in another state."}, "notes": ["A learned potential took the relaxation's first steps, and DFT finished it. No distortion of lower symmetry was looked for, except any that an order of spins or orbitals brings, so the crystal may be unstable against one.", "The hull is built from a list of measured and predicted phases of these elements, in the same method. Most of those were relaxed by a learned potential and then loosely by DFT, which in a few left the potential's cell as it was.", "In our tests the cohesive energies of 22 transition metals missed by 0.4 eV per atom on average, and a compound carries its elements' errors in proportion.", "The states at the Fermi level are averaged over about 0.1 eV.", "A label such as Pd1 counts that element's sites, in the structure's order.", "Our list of phases has no other structure of this formula, so none was compared."], "structure": {"cell": {"a": 4.145, "c": 9.046}, "sites": [["La", "1a", 0, 0, 0], ["Sc", "1b", 0, 0, 0.5], ["Pd", "1c", 0.5, 0.5, 0], ["Pd", "4i", 0, 0.5, 0.2424], ["Si", "2h", 0.5, 0.5, 0.3743]], "relaxed_in": "r²SCAN", "before_relaxation": {"source": "a calculated one from the Alexandria database", "space_group": "P4/mmm", "cell": {"a": 4.185, "c": 9.049}, "sites": [["La", "1a", 0, 0, 0], ["Sc", "1b", 0, 0, 0.5], ["Pd", "1c", 0.5, 0.5, 0], ["Pd", "4i", 0, 0.5, 0.2426], ["Si", "2h", 0.5, 0.5, 0.3734]]}}, "values": {"formation_energy_eV_per_atom": -0.836, "energy_above_hull_meV_per_atom": 96, "cohesive_energy_eV_per_atom": 5.04, "band_gap_eV": 0.0, "states_at_fermi_level_per_eV_per_atom": 0.34, "unenhanced_sommerfeld_coefficient_mJ_per_K2_per_mol_of_atoms": 0.8, "density_g_per_cm3": 8.25, "volume_Å3_per_atom": 17.27, "magnetic_order": "none", "dimensions_of_bonding": 3, "is_polar": false, "nearest_neighbours_Å": {"Si–Si": 2.27, "Pd–Si": 2.39, "La–Pd": 2.93, "Sc–Pd": 3.12}, "neighbours": {"La": "12 Pd (4 at 2.93 and 8 at 3.02 Å) [cuboctahedron]", "Sc": "8 Pd at 3.12 Å and 8 Si at 3.14 Å", "Pd1": "4 La at 2.93 Å and 8 Pd at 3.02 Å", "Pd2": "2 Si at 2.39 Å (120° apart), 6 Pd (4 at 2.93 and 2 at 3.02 Å), 2 La at 3.02 Å and 2 Sc at 3.12 Å", "Si": "1 Si at 2.27 Å, 4 Pd at 2.39 Å and 4 Sc at 3.14 Å"}, "lowest_mixture_of_other_formulas": [{"formula": "LaPd3Si", "space_group": "P4mm", "share_of_atoms": 0.556, "formation_energy_eV_per_atom": -0.915, "structure_is_by_analogy": true}, {"formula": "ScPd2Si", "space_group": "Pnma", "share_of_atoms": 0.444, "formation_energy_eV_per_atom": -0.954, "structure_is_by_analogy": true}], "energy_above_that_mixture_meV_per_atom": 96}, "notes_on_the_results": {"notes": ["The formation energy is relative to double hcp La, hcp Sc (ferromagnetic in r²SCAN, unlike the real metal; the moments lower that metal by about 40 meV per Sc atom), fcc Pd (ferromagnetic in r²SCAN, unlike the real metal; the moments lower that metal by about 10 meV per Pd atom) and diamond Si.", "No lower state came from starting with parallel or opposed spins."]}, "run_times": {"relaxation_and_ground_state": ["The learned potential PET-MAD, first guess at the structure, which DFT may not use (9 atoms): 10 s on 4 vCPUs (AMD EPYC).", "r²SCAN single point, 12 runs: from 8 s (9 atoms, 64 k-points, spin-polarised) to 25 s (9 atoms, 576 k-points) on 4 vCPUs, summing to 2.7 min.", "r²SCAN single point (18 atoms, 128 k-points, spin-polarised, light settings): 18 s on 16 vCPUs (Intel Xeon).", "r²SCAN relaxation (9 atoms, 256 k-points, 5 steps): 15 s on 4 vCPUs (AMD EPYC).", "r²SCAN single point with band energies (9 atoms, 294 k-points, bands at 144 k-points): 9 s on 16 vCPUs (Intel Xeon).", "Together these used 20 vCPU-minutes."]}}